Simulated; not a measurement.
{"formula": "Sr2MnPt4Ge3", "space_group": "P-4m2", "property": "altermagnetism and spin splitting", "method": {"name": "r²SCAN", "program": "dft", "known_error": "Its classing of a given order agreed with a second analysis for all 137 antiferromagnets in our tests, so it is as sure as the calculated order and structure."}, "notes": ["In the calculated order, spins are opposed in all of the Mn–Mn pairs at 4.39 Å and in none at 6.21 Å. The real crystal's pattern can be another.", "The values leave out spin–orbit coupling.", "The remaining notes are on the crystal's structure and ground state.", "r²SCAN can give a metal moments that are too large, or that the real one lacks, and can choose the wrong order."], "values": {"is_altermagnet": false, "largest_spin_moment_within_a_sphere_μB": 3.97}, "structure": {"cell": {"a": 4.392, "c": 10.221}, "sites": [["Sr", "2g", 0, 0.5, 0.2516], ["Mn", "1a", 0, 0, 0], ["Pt", "1c", 0.5, 0.5, 0.5], ["Pt", "1d", 0, 0, 0.5], ["Pt", "2g", 0, 0.5, 0.8699], ["Ge", "1b", 0.5, 0.5, 0], ["Ge", "2g", 0, 0.5, 0.6258]], "relaxed_in": "r²SCAN", "starting_structure": "a calculated one from the Alexandria database"}, "ground_state": {"method": "r²SCAN", "program": "dft", "energy_above_hull_meV_per_atom": 42, "magnetic_order": "antiferromagnetic"}, "notes_on_the_results": {"notes": ["It isn't an altermagnet, since a translation takes one spin's atoms to the other's, which makes the two spins' bands the same at every k-point. None of the orders that were searched is one."]}}